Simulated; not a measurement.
{"material": "amorphous Nb₆₆Ta₁₃Zn₈Te₁₃ oxide", "nominal_atomic_percent": {"Nb": 19.91, "O": 69.83, "Ta": 3.92, "Te": 3.92, "Zn": 2.41}, "how_its_cells_were_made": "The learned potential PET-MAD-S 1.6 cooled 6 melts of about 101 atoms (starting temperature 3300 to 3800 K) at 73 to 84 K/ps, with its pressure corrected to DFT's, to 45% of their starting temperature, and then to 300 K in a few ps. VASP, in r²SCAN+rVV10 without spin, then relaxed each glass's atoms and volume at 0 K. Springs kept the hot anions from pairing. So fast a quench leaves more disorder than a real glass has, and the composition may really crystallise or unmix.", "cell": "Number 5 of 6. One cell's values scatter about the glass's.", "atoms_in_the_cell": {"Nb": 20, "O": 70, "Ta": 4, "Te": 4, "Zn": 2}, "structure": {"method": "A learned potential's quench, last relaxed in r²SCAN+rVV10 by our DFT code.", "cubic_cell_side_angstrom": 11.152, "positions_angstrom": {"Nb": [[5.9, 3.77, 5.12], [0.07, 9.7, 0.03], [9.57, 1.16, 5.58], [5.46, 0.25, 9.94], [5.6, 7.16, 5.16], [5.24, 7.74, 0.94], [3.37, 8.79, 8.56], [10.65, 6.62, 3.28], [4.01, 3.38, 10.81], [6.26, 4.88, 2.11], [6.07, 0.4, 6.24], [2.58, 0.12, 0.95], [0.56, 2.74, 9.1], [9.68, 7.14, 6.45], [1.33, 2.99, 1.57], [0.4, 7.15, 9.3], [4.76, 10.22, 3.43], [6.91, 8.51, 8.08], [2.99, 5.22, 2.88], [8.54, 3.71, 7.87]], "O": [[7.28, 7.42, 9.64], [5.05, 2.25, 5.55], [1.97, 3.62, 3.26], [0.23, 7.73, 7.38], [4.32, 10.89, 0.24], [1.88, 8.38, 9.69], [8.39, 1.65, 1.98], [10.89, 10.72, 5.37], [9.63, 10.47, 0.7], [5.39, 3.77, 0.91], [9.75, 6.55, 9.22], [10.69, 9.92, 9.27], [1.25, 5.6, 9.35], [7.19, 3.69, 3.69], [5.3, 2.08, 10.18], [9.76, 2.66, 6.56], [3.03, 2.01, 0.78], [6.15, 0.01, 2.67], [3.89, 10.5, 8.93], [6.5, 6.2, 0.64], [2.71, 6.23, 4.45], [3.24, 11.13, 2.87], [1.03, 6.09, 2.45], [1.38, 9.72, 1.52], [6.94, 8.7, 1.46], [4.44, 8.16, 10.56], [9.09, 7.04, 2.17], [6.86, 7.22, 6.46], [10.62, 3.49, 1.63], [6.81, 9.95, 6.67], [4.64, 10.81, 5.26], [5.62, 0.92, 7.92], [8.95, 7.55, 4.71], [6.64, 9.99, 9.18], [1.92, 3.48, 7.42], [6.55, 6.46, 3.46], [6.29, 8.81, 4.17], [7.75, 4.74, 9.33], [4.04, 4.63, 9.51], [9.61, 0.07, 7.35], [4.34, 6.24, 1.85], [8.8, 8.42, 7.5], [10.35, 3.88, 8.72], [1.52, 10.99, 10.6], [7.16, 3.74, 6.57], [4.03, 8.09, 5.39], [2.75, 6.81, 7.34], [1.01, 3.28, 10.73], [4.34, 8.77, 2.29], [2.76, 4.41, 1.02], [7.71, 1.06, 5.39], [8.23, 2.04, 8.65], [10.55, 1.39, 9.74], [5.03, 8.08, 7.98], [9.82, 4.92, 3.74], [2.23, 9.31, 7.11], [5.08, 5.36, 5.72], [4.7, 4.3, 3.41], [1.12, 1.05, 7.69], [6.96, 0.22, 0.04], [8.02, 4.36, 1.5], [0.28, 6.88, 5.14], [2.84, 2.13, 9.33], [9.95, 2.01, 3.96], [9.24, 5.45, 6.81], [8.54, 9.99, 3.14], [10.97, 7.87, 11.1], [10.83, 8.62, 3.19], [1.02, 1.2, 1.83], [1.89, 9.16, 4.55]], "Ta": [[7.89, 11.1, 1.64], [2.09, 7.6, 5.77], [7.89, 8.22, 3.14], [9.15, 3.41, 2.77]], "Te": [[8.34, 6.11, 10.5], [2.85, 1.79, 7.49], [0.61, 10.17, 3.64], [9.15, 0.26, 9.15]], "Zn": [[0.43, 10.26, 7.42], [2.78, 5.12, 8.19]]}}, "density": {"method": "The volume that VASP's r²SCAN+rVV10 gave after the learned potential's quench.", "known_error": "It was 4% from the measured density (root mean square) in 45 oxide glasses and dense films.", "g_per_cm3": 5.2}, "thermal_conductivity": {"method": "Calculated by the harmonic theory of Allen and Feldman, in r²SCAN+rVV10 without spin, by our plane-wave PAW DFT code. That relaxed the cell's atoms again at its volume, to 0.003 eV/Å, and found its force constants by perturbation theory, at 500 eV and Γ. They were interpolated to 4×4×4 wavevectors, with the long-ranged forces of the Born charges. A mode's diffusivity sums its couplings to the others by the heat flux, and we gave that sum's delta function a Gaussian's standard deviation of 1.1 meV, which is four spacings of the lower half of the modes. The modes have Bose–Einstein statistics, and the structure is frozen at every temperature. Anharmonicity, the long free paths of sound waves, any electrons' heat and a film's interfaces are left out.", "known_error": "It usually reads low, and it failed its check on films. For about 55 bulk oxide glasses at room temperature, it gave a median 0.8 of the measured value, and 0.65 to 1.1 for eight in ten. About a quarter of those were measured as diffusivities, which we multiplied by our own heat capacities. For 19 oxide and nitride films the median was 0.8 too, but that range was 0.5 to 1.6, and it predicted the changes between one laboratory's films no better than assuming none. In–Zn and In–Ga–Zn oxides read 0.45 to 0.75, and no oxide of Hf or Zr could be checked. Other temperatures are nearly unchecked, and the cold values can be much lower still, as Si₃N₄'s was at 100 K.", "cautions": ["Some of these results are doubtful; see the notes after them."], "at_300_k_w_per_m_k": 0.766, "along_x_y_and_z_at_300_k_w_per_m_k": [0.831, 0.728, 0.74], "by_temperature_w_per_m_k": {"100 K": 0.4, "150 K": 0.544, "200 K": 0.644, "250 K": 0.714, "300 K": 0.766, "400 K": 0.833, "500 K": 0.871, "600 K": 0.895}, "notes_on_the_results": {"cautions": ["In this cell, some interpolated modes away from Γ are imaginary, and are left out."]}}, "dielectric_response": {"method": "Perturbation theory in r²SCAN+rVV10 by our DFT code, on a shifted 2×2×2 mesh, with the ions' part from the harmonic modes at Γ. One soft mode can dominate that part in a cell.", "known_error": "These weren't themselves checked against measurements. In 356 oxide cells both constants were a median 2% above those of a method in VASP, whose static constant erred by about 25% against measured oxides. That one was 1.6 to 1.8 times too high for five of nine films with much La or Zr, and only 0.4 to 0.6 of the four highest measured constants, those of Nb₂O₅, SrTa₂O₆, LaLuO₃ and a bismuth borate.", "electronic_dielectric_constant": 4.76, "static_dielectric_constant": 34.1, "mean_born_charges_e": {"Nb": 6.33, "O": -2.55, "Ta": 7.06, "Te": 4.64, "Zn": 2.47}}, "run_times": ["r²SCAN+rVV10 relaxation, perturbation theory with a field and Allen–Feldman sums in our DFT code (100 atoms): 530 s on 16 vCPUs (AMD EPYC)."]}